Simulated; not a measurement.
{"material": "amorphous SiO₂/largely crystalline HfO₂ with an oxide layer of 75% Ac and 25% Gd", "family": "dipole layers between amorphous silica and largely crystalline hafnia", "design": {"dopant": "Gd", "codopant": "Ac", "share": 75}, "added_cations_1e14_per_cm2": {"Ac": 5.44, "Gd": 1.81}, "method": "Learned potentials made this structure. NEP89 quenched the two films, and PET-MAD relaxed them, and then, with every mass set to 25 u, melted the middle of the stack at 5000 K, held it at 3200 K for 4.5 ps, cooled it to 1400 K in 9 ps and then to 100 K, and relaxed it. r²SCAN in VASP at 420 eV (PAW, Γ point, dipole correction) then relaxed it for up to 12 steps, towards 0.12 eV/Å. Atoms tagged 0 stayed where the potentials put them, and those tagged 2 moved as one body. A threshold shift is the vacuum step of a blank, which is the same stack with a layer of HfO₂, less this stack's. The learned potential is poor for open 4f shells, so it melted Y in place of Gd, and only the DFT relaxation tells the two apart. There Gd is trivalent, with its 4f electrons held in the core, so their levels are left out of the gap. Our DFT code has no PAW file of Eu, Gd or Yb with 4f in the core, so VASP calculated these cells. The undoped ones are our DFT code's.", "check_against_measurements": "This method missed its check: for six elements, differences between mean shifts were 0.32 V off, where 0.25 was allowed and predicting no change gives 0.44. That supports a large change's direction, and not its size. The other quantities are unchecked. No measured shift was compared for Ac. Measured with Gd alone, in other stacks: about −0.35 V from a cap of unknown dose, though +0.11 V without the gate's silicon overlayer (Caraveo-Frescas et al., Applied Physics Letters, 2012).", "limits": "There is no silicon channel, gate metal or fixed charge, and the layer was put at the interface by hand. The potentials have no explicit long-range electrostatics. PET-MAD's energies favour large dipoles more than r²SCAN's do, so it probably exaggerates differences between layers. The slab's free faces can set its gap. The melt's height is fixed by an assumed volume for each oxide, which the added thickness mostly repeats.", "note": "This is one small glass. Its step scatters from glass to glass by 0.6 to 1.2 V, depending on the layer, so only the mean of many is a prediction. A state's shares are of its weight inside VASP's PAW spheres, and another division would give other shares.", "zero_of_the_shifts": "The blank only adds HfO₂ to HfO₂, which should shift nothing, yet its vacuum step lies 0.26 ± 0.05 V from that of the stack with no layer, for an unknown cause. So the zero of these shifts is unsure by about that much, and those from the blank were mostly more negative than the measured ones.", "threshold_shift_of_all_cells_V": {"mean": -0.62, "standard_error": 0.065, "cells": 128, "mean_from_the_stack_with_no_layer": -0.355}, "r2SCAN": {"vacuum_step_hafnia_less_silica_eV": 0.837, "slab_gap_eV": 3.049, "highest_filled_state_shares": {"O": 0.94, "Si": 0.0, "Hf": 0.05, "Gd": 0.0, "Ac": 0.01}, "lowest_empty_state_shares": {"O": 0.61, "Si": 0.37, "Hf": 0.0, "Gd": 0.0, "Ac": 0.02}, "threshold_shift_V": -1.634, "largest_force_left_eV_per_angstrom": 0.104, "dopants": {"Ac": {"effective_coordination_number": 5.95, "oxygen_bond_angstrom": 2.522, "share_of_its_oxygens_on_Si": 0.5, "share_of_its_oxygens_on_Hf": 0.5}, "Gd": {"effective_coordination_number": 7.21, "oxygen_bond_angstrom": 2.423, "share_of_its_oxygens_on_Si": 0.6, "share_of_its_oxygens_on_Hf": 0.53}}, "Si_O_Si_bridges": 40, "oxygens_on_one_Si": 15, "O_O_bonds": 0}, "structure_from_the_learned_potentials": {"cell_angstrom": [10.5, 10.5, 30.0], "elements": "O Si O O Si O O O Si O O O Si Si O O Si O O Si Si Si O O O O O O O Si Si O O Si O Si Si O Si O O O O O O O Si O O Si O Si O Si O Si O O O Si O O O Si O O Si Si O O O O O O Hf O O Hf O Hf O Hf O O Hf O O O O O O Hf O O Hf Hf O O Hf O Hf O O O O O O Hf Hf Hf O Hf O Hf Hf O Hf O O O O Hf O O O Hf Hf O O Hf O O O Hf O O Hf O O O Hf O O O Gd O O Ac O O Ac Ac O Ac O Ac O Gd Ac O O O O O", "tags": "11101001111001111000000001101101110011010000100011111010011010010000101122212222121121212211212111112211211111222112112211221221122212111222122111111111111111111111", "positions_angstrom": [[7.534, 4.755, 16.633], [2.276, 9.158, 14.946], [6.025, 6.265, 9.307], [5.727, 4.44, 7.516], [2.677, 8.169, 10.986], [9.86, 3.636, 6.116], [4.069, 10.345, 7.855], [7.777, 8.146, 10.904], [2.067, 0.799, 11.118], [6.953, 3.99, 9.961], [5.715, 10.427, 18.732], [3.89, 1.062, 5.512], [5.192, 7.603, 6.3], [5.754, 1.674, 11.444], [0.841, 5.018, 10.309], [3.256, 5.708, 9.326], [1.655, 6.074, 9.421], [2.062, 2.992, 5.865], [9.553, 6.292, 6.274], [6.739, 4.906, 8.674], [4.602, 10.347, 6.31], [10.162, 10.208, 6.742], [0.714, 2.523, 8.053], [4.682, 3.587, 5.428], [3.867, 2.398, 7.771], [1.17, 8.32, 13.968], [3.037, 1.217, 9.901], [0.279, 1.008, 5.945], [9.01, 2.392, 9.506], [8.22, 8.401, 9.462], [3.622, 2.554, 6.151], [1.531, 7.565, 10.052], [4.85, 2.732, 12.278], [5.251, 9.897, 17.231], [6.201, 0.14, 6.477], [4.479, 6.776, 9.144], [1.544, 6.831, 13.401], [0.589, 1.208, 10.487], [4.22, 1.172, 8.797], [2.326, 9.676, 11.249], [7.399, 4.626, 5.54], [4.439, 8.884, 5.602], [8.222, 4.952, 7.987], [5.248, 6.187, 5.506], [5.518, 1.393, 9.785], [1.017, 6.368, 7.982], [5.783, 4.693, 5.924], [9.318, 7.638, 8.61], [0.951, 3.67, 12.642], [0.181, 4.727, 11.788], [7.546, 8.966, 13.956], [7.806, 9.318, 15.522], [1.476, 10.492, 15.509], [8.778, 4.847, 6.441], [5.487, 0.304, 12.283], [7.301, 9.563, 6.98], [8.658, 9.953, 6.201], [0.176, 6.196, 12.637], [2.763, 7.19, 12.283], [10.303, 7.266, 7.366], [7.366, 2.098, 11.573], [10.142, 0.188, 8.296], [4.367, 7.405, 7.671], [8.167, 3.165, 10.664], [7.586, 9.566, 8.582], [0.325, 8.695, 6.712], [10.347, 1.604, 9.064], [0.586, 2.57, 6.437], [9.112, 4.217, 11.519], [6.732, 8.081, 6.577], [2.283, 1.297, 12.629], [4.189, 7.934, 10.295], [8.785, 9.413, 22.557], [5.286, 6.69, 22.757], [1.787, 8.165, 24.142], [6.965, 8.26, 20.278], [3.528, 1.769, 24.566], [0.032, 0.328, 23.036], [5.279, 4.161, 22.56], [0.033, 5.577, 23.043], [4.557, 5.262, 16.151], [5.288, 8.164, 24.147], [3.568, 4.725, 20.803], [1.185, 10.498, 18.311], [7.034, 0.326, 23.043], [3.653, 8.099, 20.101], [7.032, 1.766, 24.571], [0.287, 2.396, 17.128], [0.036, 9.46, 24.509], [1.784, 6.69, 22.754], [2.136, 2.394, 19.011], [8.743, 4.012, 20.499], [1.782, 1.441, 22.75], [9.214, 8.117, 18.697], [8.78, 2.913, 24.147], [1.799, 9.238, 20.368], [3.479, 0.016, 20.902], [10.458, 2.812, 20.564], [7.087, 1.42, 19.329], [8.66, 2.751, 18.683], [1.78, 2.912, 24.144], [7.039, 9.46, 24.52], [0.031, 5.291, 20.959], [8.752, 0.221, 18.981], [3.535, 7.02, 24.566], [5.064, 8.321, 17.48], [1.5, 5.18, 18.867], [5.472, 4.162, 20.33], [2.274, 1.414, 17.163], [8.815, 9.22, 20.429], [0.032, 1.766, 24.567], [3.534, 5.577, 23.041], [8.785, 6.691, 22.755], [5.741, 3.89, 16.882], [1.744, 3.921, 20.361], [8.783, 1.443, 22.754], [0.034, 6.592, 19.335], [8.924, 5.285, 18.954], [3.538, 9.463, 24.518], [0.037, 7.018, 24.571], [2.571, 2.394, 15.4], [10.396, 1.46, 19.094], [5.291, 9.411, 22.561], [5.284, 1.439, 22.757], [7.022, 5.345, 20.871], [8.787, 8.164, 24.144], [7.033, 5.576, 23.045], [7.051, 2.817, 20.756], [0.053, 8.052, 20.84], [3.533, 0.327, 23.04], [7.023, 4.209, 24.521], [1.79, 9.412, 22.557], [3.685, 9.473, 14.201], [5.28, 2.914, 24.146], [7.023, 0.183, 20.946], [0.134, 0.114, 20.783], [5.158, 9.318, 20.485], [8.774, 4.163, 22.563], [7.037, 7.016, 24.572], [1.78, 4.161, 22.56], [9.571, 4.243, 17.103], [0.025, 4.208, 24.517], [3.529, 4.212, 24.518], [9.552, 4.024, 15.12], [4.126, 1.224, 14.063], [10.273, 6.111, 16.998], [5.368, 2.843, 15.229], [8.33, 6.084, 14.475], [6.473, 10.111, 16.148], [3.995, 0.352, 16.83], [0.405, 2.122, 14.344], [3.275, 6.652, 17.776], [1.424, 7.961, 18.743], [7.099, 6.915, 18.282], [9.171, 10.09, 15.848], [4.285, 4.676, 13.854], [7.927, 7.793, 16.141], [0.164, 8.869, 17.007], [5.783, 8.447, 12.618], [2.265, 8.214, 16.246], [2.223, 5.801, 14.373], [5.632, 2.731, 18.599], [5.326, 5.266, 18.65], [6.18, 6.192, 13.515]]}, "structure_after_r2SCAN": {"cell_angstrom": [10.5, 10.5, 30.0], "elements": "O Si O O Si O O O Si O O O Si Si O O Si O O Si Si Si O O O O O O O Si Si O O Si O Si Si O Si O O O O O O O Si O O Si O Si O Si O Si O O O Si O O O Si O O Si Si O O O O O O Hf O O Hf O Hf O Hf O O Hf O O O O O O Hf O O Hf Hf O O Hf O Hf O O O O O O Hf Hf Hf O Hf O Hf Hf O Hf O O O O Hf O O O Hf Hf O O Hf O O O Hf O O Hf O O O Hf O O O Gd O O Ac O O Ac Ac O Ac O Ac O Gd Ac O O O O O", "tags": "11101001111001111000000001101101110011010000100011111010011010010000101122212222121121212211212111112211211111222112112211221221122212111222122111111111111111111111", "positions_angstrom": [[7.715, 4.66, 16.321], [2.409, 9.026, 14.733], [6.017, 6.254, 9.292], [5.727, 4.44, 7.516], [2.659, 8.12, 10.966], [9.86, 3.636, 6.116], [4.069, 10.345, 7.855], [7.792, 8.073, 10.878], [2.065, 0.747, 11.079], [6.957, 3.981, 9.949], [5.862, 10.263, 18.342], [3.89, 1.062, 5.512], [5.192, 7.603, 6.3], [5.804, 1.575, 11.343], [0.855, 4.889, 10.197], [3.276, 5.678, 9.293], [1.664, 6.008, 9.402], [2.062, 2.992, 5.865], [9.553, 6.292, 6.274], [6.739, 4.906, 8.674], [4.602, 10.347, 6.31], [10.162, 10.208, 6.742], [0.714, 2.523, 8.053], [4.682, 3.587, 5.428], [3.867, 2.398, 7.771], [1.191, 8.197, 13.845], [3.044, 1.198, 9.882], [0.279, 1.008, 5.945], [8.993, 2.386, 9.43], [8.239, 8.41, 9.468], [3.622, 2.554, 6.151], [1.506, 7.469, 10.069], [4.849, 2.639, 12.068], [5.458, 9.772, 16.812], [6.201, 0.14, 6.477], [4.479, 6.776, 9.144], [1.605, 6.693, 13.329], [0.586, 1.193, 10.465], [4.22, 1.172, 8.797], [2.229, 9.617, 11.109], [7.399, 4.626, 5.54], [4.439, 8.884, 5.602], [8.222, 4.952, 7.987], [5.248, 6.187, 5.506], [5.573, 1.359, 9.674], [1.017, 6.368, 7.982], [5.783, 4.693, 5.924], [9.318, 7.638, 8.61], [1.044, 3.482, 12.465], [0.252, 4.574, 11.7], [7.753, 8.868, 13.627], [8.075, 9.366, 15.125], [1.711, 10.403, 15.261], [8.778, 4.847, 6.441], [5.559, 0.196, 12.134], [7.301, 9.563, 6.98], [8.658, 9.953, 6.201], [0.266, 6.049, 12.523], [2.817, 7.086, 12.213], [10.303, 7.266, 7.366], [7.408, 2.025, 11.501], [10.142, 0.188, 8.296], [4.367, 7.405, 7.671], [8.172, 3.134, 10.626], [7.586, 9.566, 8.582], [0.325, 8.695, 6.712], [10.347, 1.604, 9.064], [0.586, 2.57, 6.437], [9.146, 4.158, 11.46], [6.732, 8.081, 6.577], [2.332, 1.152, 12.586], [4.169, 7.943, 10.253], [8.936, 9.214, 22.149], [5.437, 6.491, 22.348], [1.938, 7.965, 23.734], [7.095, 8.105, 19.892], [3.679, 1.57, 24.158], [0.184, 0.129, 22.628], [5.43, 3.962, 22.151], [0.184, 5.378, 22.635], [4.742, 5.105, 15.854], [5.439, 7.965, 23.738], [3.708, 4.623, 20.394], [1.384, 10.349, 18.047], [7.185, 0.127, 22.635], [3.82, 7.968, 19.634], [7.183, 1.567, 24.163], [0.481, 2.24, 16.878], [0.187, 9.26, 24.101], [1.935, 6.491, 22.346], [2.451, 2.291, 18.696], [8.88, 3.835, 20.107], [1.934, 1.241, 22.342], [9.356, 7.952, 18.408], [8.931, 2.714, 23.739], [1.921, 9.104, 19.945], [3.632, -0.159, 20.515], [10.614, 2.658, 20.112], [7.22, 1.269, 18.944], [8.773, 2.592, 18.298], [1.931, 2.713, 23.735], [7.19, 9.261, 24.111], [0.184, 5.112, 20.59], [8.874, 0.05, 18.587], [3.686, 6.821, 24.158], [5.274, 8.183, 16.951], [1.532, 4.966, 18.434], [5.621, 3.993, 19.952], [2.491, 1.3, 16.921], [8.937, 9.067, 20.062], [0.183, 1.566, 24.159], [3.685, 5.378, 22.633], [8.936, 6.492, 22.347], [5.941, 3.76, 16.562], [1.897, 3.767, 19.964], [8.934, 1.244, 22.346], [0.17, 6.453, 19.031], [9.084, 5.147, 18.607], [3.689, 9.263, 24.109], [0.188, 6.819, 24.162], [2.743, 2.334, 15.238], [10.5, 1.262, 18.708], [5.442, 9.212, 22.153], [5.435, 1.24, 22.349], [7.184, 5.15, 20.497], [8.938, 7.965, 23.736], [7.184, 5.376, 22.636], [7.2, 2.642, 20.375], [0.205, 7.897, 20.508], [3.684, 0.127, 22.632], [7.174, 4.009, 24.112], [1.941, 9.212, 22.148], [3.785, 9.262, 13.923], [5.431, 2.715, 23.737], [7.174, 0.019, 20.549], [0.241, -0.054, 20.416], [5.305, 9.16, 20.084], [8.925, 3.964, 22.154], [7.188, 6.817, 24.163], [1.931, 3.962, 22.152], [9.784, 4.162, 16.804], [0.176, 4.009, 24.108], [3.68, 4.012, 24.109], [9.718, 3.889, 14.87], [4.228, 1.084, 13.998], [10.349, 6.072, 16.603], [5.578, 2.704, 14.943], [8.488, 5.988, 14.204], [6.703, 10.081, 15.774], [4.217, 0.249, 16.391], [0.419, 1.849, 14.224], [3.422, 6.455, 17.461], [1.54, 7.78, 18.404], [7.273, 6.794, 17.864], [9.4, 10.253, 15.354], [4.326, 4.544, 13.606], [8.404, 7.921, 15.862], [0.188, 8.601, 16.621], [5.789, 8.305, 12.567], [2.411, 8.089, 16.019], [2.272, 5.684, 14.316], [5.77, 2.564, 18.244], [5.539, 5.104, 18.306], [6.288, 6.042, 13.283]]}, "run_times": ["melt and quench of 2 cells with the learned potential PET-MAD, 64 runs (164 atoms): 2,941 to 5,178 s each on 4 vCPUs (AMD EPYC, Intel Xeon).", "r²SCAN relaxation in VASP, 128 runs (164 atoms): 1,108 to 4,688 s each on 16 vCPUs (AMD EPYC, Intel Xeon).", "HSE06 single point in VASP, 4 runs (164 atoms): 1,620 to 2,258 s each on 16 vCPUs (AMD EPYC, Intel Xeon)."]}